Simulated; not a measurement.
{"material": "amorphous Si₇₈B₁₂Al₁₀ oxide", "nominal_atomic_percent": {"Al": 3.46, "B": 4.15, "O": 65.4, "Si": 26.99}, "how_its_cells_were_made": "The learned potential PET-MAD-S 1.6 cooled 6 melts of about 101 atoms (starting temperature 4400 to 4500 K) at 120 K/ps, with its pressure corrected to DFT's, to 45% of their starting temperature, and then to 300 K in a few ps. VASP, in r²SCAN+rVV10 without spin, then relaxed each glass's atoms and volume at 0 K. Springs kept the hot anions from pairing. So fast a quench leaves more disorder than a real glass has, and the composition may really crystallise or unmix.", "caution": "Some of these results are doubtful; see the notes after them.", "cell": "Number 1 of 6. One cell's values scatter about the glass's.", "atoms_in_the_cell": {"Al": 4, "B": 4, "O": 66, "Si": 27}, "structure": {"method": "A learned potential's quench, last relaxed in r²SCAN+rVV10 by our DFT code.", "cubic_cell_side_angstrom": 11.628, "positions_angstrom": {"Al": [[7.59, 9.88, 7.33], [2.26, 7.93, 3.07], [9.89, 8.64, 8.61], [7.17, 5.14, 2.49]], "B": [[4.91, 8.46, 1.89], [1.27, 5.25, 6.44], [8.98, 11.31, 9.41], [9.29, 9.16, 3.58]], "O": [[5.05, 11.4, 8.59], [6.17, 9.13, 7.85], [8.66, 8.54, 6.89], [1.82, 6.05, 7.4], [0.83, 5.84, 5.28], [1.09, 3.9, 6.68], [10.52, 4.19, 4.68], [2.29, 3.8, 3.26], [6.44, 1.0, 0.35], [10.74, 7.44, 0.92], [10.98, 9.36, 9.73], [8.52, 2.61, 11.39], [9.88, 0.55, 8.89], [6.2, 8.49, 1.81], [1.5, 9.98, 5.73], [1.93, 6.33, 2.63], [4.01, 9.15, 9.3], [6.41, 6.44, 3.42], [9.61, 4.68, 10.19], [4.58, 3.63, 11.06], [10.72, 6.21, 3.14], [10.07, 6.76, 5.54], [8.36, 6.67, 1.99], [8.71, 10.1, 8.75], [11.41, 10.06, 0.58], [9.9, 6.92, 8.79], [1.69, 9.01, 8.16], [6.62, 1.8, 9.56], [9.75, 4.76, 1.09], [7.28, 1.42, 2.74], [1.37, 4.45, 0.9], [4.97, 0.15, 2.38], [0.81, 8.78, 2.63], [0.38, 11.31, 7.63], [3.68, 8.43, 1.97], [1.82, 9.42, 10.74], [3.99, 2.1, 9.08], [3.89, 5.02, 1.55], [2.86, 4.49, 9.27], [11.05, 8.87, 7.05], [0.41, 5.49, 9.57], [5.77, 1.82, 7.16], [11.14, 2.87, 11.53], [10.05, 9.31, 4.7], [7.98, 8.71, 3.74], [0.48, 0.06, 10.22], [9.59, 1.93, 3.81], [7.29, 11.33, 6.43], [7.46, 2.09, 5.27], [3.94, 9.8, 6.69], [5.08, 2.7, 1.86], [2.94, 8.1, 4.67], [8.27, 0.03, 10.51], [7.88, 3.91, 3.39], [2.51, 7.05, 9.73], [1.33, 1.93, 1.66], [3.58, 10.47, 4.16], [9.78, 9.32, 2.35], [10.47, 4.43, 7.79], [10.67, 2.23, 6.29], [6.43, 4.77, 1.0], [2.11, 2.55, 10.87], [0.25, 2.19, 8.56], [2.99, 1.32, 3.71], [0.54, 2.08, 4.16], [5.28, 0.66, 4.92]], "Si": [[11.2, 8.88, 1.65], [1.9, 5.75, 9.01], [1.8, 2.26, 3.19], [5.0, 4.04, 0.93], [11.42, 3.19, 7.36], [5.36, 1.36, 8.63], [7.25, 7.64, 2.81], [9.99, 6.24, 1.71], [6.48, 1.01, 5.95], [4.19, 0.27, 3.81], [2.51, 8.65, 9.5], [9.93, 8.3, 5.94], [4.79, 9.88, 8.08], [8.03, 2.38, 3.79], [0.35, 10.12, 10.71], [2.37, 4.94, 2.1], [5.95, 1.33, 1.84], [10.97, 5.72, 4.65], [3.04, 9.53, 5.36], [10.48, 5.46, 9.07], [9.74, 3.7, 11.45], [7.51, 1.43, 10.86], [0.79, 9.84, 7.15], [1.06, 2.93, 0.4], [11.49, 0.64, 8.84], [3.37, 3.2, 10.08], [10.75, 2.59, 4.71]]}}, "density": {"method": "The volume that VASP's r²SCAN+rVV10 gave after the learned potential's quench.", "known_error": "It was 4% from the measured density (root mean square) in 45 oxide glasses and dense films.", "caution": "Some of these results are doubtful; see the notes after them.", "g_per_cm3": 2.08, "notes_on_the_results": {"caution": ["In this cell, 9.8% of the volume lies over 2.2 Å from any atom, where another cell of this glass has 3%. Such holes can put the density, the conductivity and the dielectric constants far under a dense film's."]}}, "thermal_conductivity": {"method": "Calculated by the harmonic theory of Allen and Feldman, in r²SCAN+rVV10 without spin, by our plane-wave PAW DFT code. That relaxed the cell's atoms again at its volume, to 0.003 eV/Å, and found its force constants by perturbation theory, at 500 eV and Γ. They were interpolated to 4×4×4 wavevectors, with the long-ranged forces of the Born charges. A mode's diffusivity sums its couplings to the others by the heat flux, and we gave that sum's delta function a Gaussian's standard deviation of 1.5 meV, which is four spacings of the lower half of the modes. The modes have Bose–Einstein statistics, and the structure is frozen at every temperature. Anharmonicity, the long free paths of sound waves, any electrons' heat and a film's interfaces are left out.", "known_error": "It usually reads low, and it failed its check on films. For about 55 bulk oxide glasses at room temperature, it gave a median 0.8 of the measured value, and 0.65 to 1.1 for eight in ten. About a quarter of those were measured as diffusivities, which we multiplied by our own heat capacities. For 19 oxide and nitride films the median was 0.8 too, but that range was 0.5 to 1.6, and it predicted the changes between one laboratory's films no better than assuming none. In–Zn and In–Ga–Zn oxides read 0.45 to 0.75, and no oxide of Hf or Zr could be checked. Other temperatures are nearly unchecked, and the cold values can be much lower still, as Si₃N₄'s was at 100 K.", "at_300_k_w_per_m_k": 0.833, "along_x_y_and_z_at_300_k_w_per_m_k": [0.901, 0.746, 0.851], "by_temperature_w_per_m_k": {"100 K": 0.425, "150 K": 0.581, "200 K": 0.691, "250 K": 0.772, "300 K": 0.833, "400 K": 0.917, "500 K": 0.97, "600 K": 1.0}}, "dielectric_response": {"method": "Perturbation theory in r²SCAN+rVV10 by our DFT code, on a shifted 2×2×2 mesh, with the ions' part from the harmonic modes at Γ. One soft mode can dominate that part in a cell.", "known_error": "These weren't themselves checked against measurements. In 356 oxide cells both constants were a median 2% above those of a method in VASP, whose static constant erred by about 25% against measured oxides. That one was 1.6 to 1.8 times too high for five of nine films with much La or Zr, and only 0.4 to 0.6 of the four highest measured constants, those of Nb₂O₅, SrTa₂O₆, LaLuO₃ and a bismuth borate.", "electronic_dielectric_constant": 2.08, "static_dielectric_constant": 3.73, "mean_born_charges_e": {"Al": 2.64, "B": 2.04, "O": -1.58, "Si": 3.17}}, "notes_on_the_results": {"caution": ["In this cell, as last relaxed in r²SCAN+rVV10 by our DFT code, boron has only two neighbours within 2 Å at 1 of 4 sites. The learned potential's fast quench often leaves such atoms, which a real glass needn't have. In r²SCAN+rVV10, cells with them typically have a harmonic mode at 1,800 to 2,100 cm⁻¹, which cells without them lack."]}, "run_times": ["r²SCAN+rVV10 relaxation, perturbation theory with a field and Allen–Feldman sums in our DFT code (101 atoms): 726 s on 16 vCPUs (AMD EPYC)."]}